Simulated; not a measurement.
{"formula": "Li2MoO3(TeO3)", "space_group": "P2_1/c", "property": "relaxed structure and ground state", "method": {"name": "r²SCANh", "program": "dft", "in_general": "The crystal is relaxed with density functional theory in a plane-wave PAW code, using r²SCANh, a hybrid of r²SCAN with a tenth of exact exchange, with spin. DFT starts from a learned potential's guess (PET-MAD or PET-OMat) where that lies near the starting structure, and from the starting structure too where the guess goes far. A few collinear magnetic orders are tried wherever a moment survives, and the relaxation keeps the starting symmetry unless such an order lowers it. All this is at 0 K, for perfectly ordered crystals, without zero-point energy, spin–orbit coupling, a Hubbard U or long-range dispersion forces. Here r²SCAN relaxes each crystal first and searches its magnetic orders. r²SCANh then relaxes it again on a coarser k-mesh, and its energy is corrected to the usual mesh by the change that r²SCAN shows between the two. That leaves an error of about 2 meV per atom in an insulator, and up to 20 in a metal. Where both functionals give a crystal no moments and a gap of over 0.15 eV, and r²SCAN shows that the coarser mesh displaces its structure, that is corrected in the same way."}, "values": {"volume_Å3_per_atom": 12.13, "density_g_per_cm3": 4.56, "formation_energy_eV_per_atom": -1.912, "band_gap_eV": 4.15, "least_direct_gap_eV": 4.25, "magnetic_order": "none"}, "structure": {"cell": {"a": 5.366, "b": 13.048, "c": 8.41, "beta": 124.5}, "sites": [["Li", "4e", 0.0331, 0.0681, 0.2349], ["Li", "4e", 0.2608, 0.1453, 0.0172], ["Mo", "4e", 0.4739, 0.0892, 0.7545], ["Te", "4e", 0.1841, 0.7081, 0.935], ["O", "4e", 0.1683, 0.0551, 0.7685], ["O", "4e", 0.1944, 0.6908, 0.711], ["O", "4e", 0.2178, 0.2491, 0.6906], ["O", "4e", 0.3026, 0.0205, 0.1633], ["O", "4e", 0.31, 0.0909, 0.5082], ["O", "4e", 0.3318, 0.6557, 0.4655]], "relaxed_in": "r²SCANh", "starting_structure": "a measured one from the Crystallography Open Database", "before_relaxation": {"space_group": "P2_1/c", "cell": {"a": 5.383, "b": 13.003, "c": 8.454, "beta": 124.62}, "sites": [["Li", "4e", 0.0323, 0.07, 0.2329], ["Li", "4e", 0.2581, 0.1476, 0.0164], ["Mo", "4e", 0.4702, 0.0897, 0.7528], ["Te", "4e", 0.1861, 0.7078, 0.9346], ["O", "4e", 0.1642, 0.0534, 0.7641], ["O", "4e", 0.1935, 0.6919, 0.7115], ["O", "4e", 0.2164, 0.2489, 0.6916], ["O", "4e", 0.3038, 0.0197, 0.1633], ["O", "4e", 0.3102, 0.0909, 0.5079], ["O", "4e", 0.3346, 0.6559, 0.4671]]}}, "measured": ["Measured at 293 K: a = 5.383 Å, b = 13.003 Å, c = 8.454 Å and β = 124.62° (Nguyen and Halasyamani, Inorganic Chemistry, 2012; COD 4330275). The relaxed volume is 0.3% smaller. In the measured cell, the relaxed fractional coordinates put every atom within 0.04 Å of its measured place."], "notes_on_the_results": {"notes": ["Relaxed Li₂MoO₃(TeO₃): space group P2_1/c, 40 atoms in the primitive cell, 12.13 Å³ per atom, 4.56 g/cm³", "Neighbours: Li1 has 5 O (4 at 1.93 to 2.06 and 1 at 2.69 Å) [1 more O at 2.99 Å]. Li2 has 5 O at 1.97 to 2.20 Å. Mo has 6 O (3 at 1.73 to 1.77 and 3 at 2.10 to 2.39 Å) [MoO₆ octahedron, uneven bonds, angles 75 to 105°]. Te has 3 O (1 at 1.86, 1 at 1.90 and 1 at 1.93 Å) [TeO₃ trigonal pyramid]. O1 has 1 Mo at 1.77 Å and 2 Li at 1.93 and 2.20 Å. O2 has 1 Te at 1.93 Å, 1 Mo at 2.10 Å and 1 Li at 2.17 Å. O3 has 1 Te at 1.86 Å, 2 Li at 2.11 and 2.69 Å and 1 Mo at 2.39 Å. O4 has 1 Mo at 1.74 Å and 2 Li at 1.96 and 1.97 Å. O5 has 1 Mo at 1.73 Å and 1 Li at 1.93 Å. O6 has 1 Te at 1.90 Å, 2 Li at 2.06 and 2.11 Å and 1 Mo at 2.15 Å. The shortest Li–Li distance is 2.90 Å and Li–Mo 3.10 Å.", "Formation energy: −1.912 eV per atom, from bcc Li (space group Im-3m), bcc Mo (space group Im-3m), trigonal Te (space group P3_121) and O₂ molecules.", "Magnetism: no moments.", "r²SCAN had relaxed the crystal to 12.22 Å³ per atom.", "Band gap (r²SCANh): 4.15 eV, indirect, from Γ to a point near k = (0.07, 0.06, 0.43). The least direct gap is 4.25 eV, at Γ. On this structure r²SCAN's gap is 3.41 eV, and its least direct gap is 3.51 eV. Here k is in the reciprocal axes of the conventional cell."]}, "run_times": {"this_calculation": ["The learned potential PET-MAD, first guess at the structure, which DFT may not use (40 atoms): 56 s on 4 vCPUs (AMD EPYC).", "r²SCAN single point, 3 runs (40 atoms): from 29 s (20 k-points, spin-polarised) to 46 s (80 k-points) on 16 vCPUs (Intel Xeon), summing to 1.8 min.", "r²SCAN single point (40 atoms, 6 k-points): 13 s on 4 vCPUs (Intel Xeon).", "r²SCAN relaxation (40 atoms, 20 k-points, 8 steps): 40 s on 16 vCPUs (Intel Xeon).", "r²SCANh relaxation (40 atoms, 6 k-points, 6 steps): 2.7 min on 16 vCPUs (Intel Xeon).", "r²SCAN single point with band energies, 2 runs (40 atoms, 20 k-points): 21 s (bands at 80 k-points) and 26 s (bands at 28 k-points) on 16 vCPUs.", "r²SCANh single point with band energies (40 atoms, 12 k-points, bands at 1 k-point): 52 s on 16 vCPUs (Intel Xeon).", "Together these used 1.9 vCPU-hours."]}}